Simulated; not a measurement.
{"formula": "Y2RhAgAl4", "space_group": "Amm2", "property": "electric field gradients and quadrupole couplings", "method": {"name": "r²SCAN", "program": "dft", "known_error": "In our tests on 74 crystals, 83 quadrupole couplings of various elements lay typically 10% from the measured ones, and within 25% four times in five, though small ones can be far off."}, "notes": ["The gradients are for atoms at rest. Vzz is the tensor's principal value of largest size. A coupling is the size of eQVzz/h, for the isotope's tabulated quadrupole moment Q (Stone, IAEA, INDC(NDS)-0833, 2021). A site's number counts its element's sites in the structure's order."], "caution": "Some of these results are doubtful; see the notes after them.", "structure": {"cell": {"a": 6.944, "b": 4.288, "c": 10.334}, "sites": [["Y", "2a", 0, 0, 0], ["Y", "2b", 0.5, 0, 0.1416], ["Rh", "2a", 0, 0, 0.2779], ["Ag", "2b", 0.5, 0, 0.8581], ["Al", "4c", 0.189, 0, 0.713], ["Al", "4c", 0.2975, 0, 0.4244]], "relaxed_in": "r²SCAN", "starting_structure": "a calculated one from the Open Quantum Materials Database"}, "values": {"sites": {"Y1": {"Vzz_1e21_V_per_m2": -8.55, "asymmetry": 0.79}, "Y2": {"Vzz_1e21_V_per_m2": -3.67, "asymmetry": 0.87}, "Rh": {"Vzz_1e21_V_per_m2": 3.58, "asymmetry": 0.39}, "Ag": {"Vzz_1e21_V_per_m2": 5.69, "asymmetry": 0.32}, "Al1": {"Vzz_1e21_V_per_m2": 2.53, "asymmetry": 0.33, "Vzz_axis": "at 81° to its shortest bond (to Rh)", "isotope": "27Al", "quadrupole_coupling_size_MHz": 8.95, "highest_NQR_line_MHz": 2.63}, "Al2": {"Vzz_1e21_V_per_m2": -1.47, "asymmetry": 0.88, "Vzz_axis": "at 21° to its shortest bond (to Rh)", "isotope": "27Al", "quadrupole_coupling_size_MHz": 5.2, "highest_NQR_line_MHz": 1.4}}}, "ground_state": {"method": "r²SCAN", "program": "dft", "energy_above_hull_meV_per_atom": 56, "magnetic_order": "none"}, "notes_on_the_results": {"notes": ["By Löwdin's projections, Al1's p orbital along the axis of Vzz holds 0.70 electrons, and the two across it 0.83 each on average; Al2's p orbital along the axis of Vzz holds 0.82 electrons, and the two across it 0.81 each on average. These counts move charge from anions to cations, so they compare only between sites with like neighbours, and to about 0.03 electron. In our tests an imbalance of under 0.2 electron followed the gradient poorly.", "At Y1, Y2, Rh and Ag, a coarser mesh of k-points may change the gradient by up to a quarter, or by 0.04 × 10²¹ V/m² where it is small.", "Where the asymmetry is near 1, Vzz's sign and axis say little."]}, "run_times": {"this_property": ["r²SCAN single point with electric field gradients, 2 runs (8 atoms): 15 s (1,344 k-points) and 26 s (2,700 k-points) on 16 vCPUs (AMD EPYC).", "r²SCAN single point (8 atoms, 576 k-points): 31 s on 4 vCPUs (AMD EPYC).", "Together these used 13 vCPU-minutes."]}}